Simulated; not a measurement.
{"formula": "CaCeF6", "space_group": "Fm-3m", "property": "spin–orbit splittings at the band edges", "method": {"name": "r²SCAN with spin–orbit coupling", "program": "dft", "known_error": "In our tests on 11 semiconductors with no atom heavier than tellurium, r²SCAN's split-off energies were typically 5% under the measured ones (in Carrier and Wei, arXiv:cond-mat/0403409), while its gaps are usually too narrow, and its spin splittings have had only one test against measurement (Sakano et al., arXiv:1205.3005)."}, "notes": ["The bands, and so the gap, were made self-consistent with spin–orbit coupling, with no atom moved.", "The crystal has an inversion, which with time reversal keeps every level twofold, so no band's spins are split.", "The remaining notes are on the crystal's structure and ground state.", "The gap of a halide in r²SCAN is typically 25 to 35% too narrow, by our tests."], "structure": {"cell": {"a": 8.839}, "sites": [["Ca", "4a", 0, 0, 0], ["Ce", "4b", 0.5, 0.5, 0.5], ["F", "24e", 0.255, 0, 0]], "relaxed_in": "r²SCAN", "starting_structure": "a calculated one, made by putting other elements into a structure from the Materials Project or the Crystallography Open Database and relaxing it with the learned potential PET-OMat"}, "values": {"r²SCAN_gap_without_the_coupling_eV": 3.55, "r²SCAN_gap_with_the_coupling_eV": 3.42, "valence_top_at": "W", "conduction_bottom_at": "Γ", "valence_spin_splitting_meV": 0, "valence_spin_splitting_coefficient_α_eV_Å": 0, "conduction_spin_splitting_meV": 0, "conduction_spin_splitting_coefficient_α_eV_Å": 0}, "ground_state": {"method": "r²SCAN", "program": "dft", "energy_above_hull_meV_per_atom": 49, "magnetic_order": "none"}, "notes_on_the_results": {"notes": ["Without the coupling, neither edge is a threefold level that lies clear of the other bands, so no split-off energy is given."]}, "run_times": {"this_property": ["r²SCAN+SOC single point with band energies (8 atoms, 4×4×4 k-mesh, with a search for the band edges over many further k-points): 5 s on 16 vCPUs (AMD EPYC)."]}}